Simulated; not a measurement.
{"what": "The least recoil energy that knocks HfBr off a surface, as in sputtering and in the ion step of plasma atomic layer etching", "surface": "amorphous HfO₂ with 6.7 OH per nm², then modified (OH replaced by Br: 8 in the cell, or 6.7 per nm²)", "kick": "It's given to the group HfBr, led by its Hf, with ligands that it shared with its neighbours, along the outward normal. All its atoms get the same velocity, whereas a real collision usually hits one. Of a recoil of the Hf alone, only 69% would be the motion of the group as a whole, so its threshold could be quite different.", "series": "Other records change the material, its ending, the modifier, its coverage, the kicked atoms or the angle.", "method": "Born–Oppenheimer molecular dynamics in plane-wave PAW DFT, with r²SCAN in VASP, a cutoff of 400 eV and no dipole correction. It has Γ alone, Gaussian smearing of 0.08 eV, whose free energy it follows, and the PAW files Br, H, Hf_pv and O.", "search": "The kicked atoms are given one common velocity, and the rest start still, at 0 K. Velocity Verlet moves them on VASP's forces, with no thermostat and a time step that keeps each move under about 0.1 Å. As bonds stretch, the electrons are solved again from spin-polarised starts, and a lower state is taken. A trial near the threshold then goes back to about where that state became the lower. The energy that it still gains is added to the outward motion of the kicked atoms and their ligands. A trial ends once the leading atom has turned back, or has come clear, with whatever it carries, by 2.5 Å more than the covalent radii's sum and at least 4 Å, or by 0.8 Å less once it's over the whole slab and pulled by under 0.2 eV/Å. One that does neither in 1.6 ps or 700 steps, or that nears the slab's next image, counts as not leaving. One that is clear counts as leaving if it has energy to spare. That is its kinetic energy along the normal, less the binding that remains and the numerical drift of the total energy, of which a hot molecule, or one with atoms that weren't kicked, is charged only its rise's share. The binding comes from the slab and the fragment calculated apart, each neutral and as it stands. Kicks are tried until one that takes it off and one that doesn't lie within 6%. That assumes that a stronger kick never does less, which can fail where the atom runs into others or can take them with it. Where that seemed likely, a weaker kick was tried too.", "limits": "This is one site and one direction, and counts only the first flight. What leaves is taken to be neutral, and the electrons stay in their lowest state that was found. Their total spin is free to change, which a real flight may be too quick for, and would then cost more. There are no vibrations, which would spread the threshold, and no spin–orbit coupling, which would lower it for a heavy open-shell atom. It isn't the ion energy at which sputtering begins, since an ion passes on only part of its energy, and that has to be turned outwards.", "check_against_measurements": "Three thresholds in r²SCAN were checked against electron-beam damage. A threshold's largest part is the energy to free an atom, which was checked by 24 elements' cohesive energies, without zero-point or spin–orbit terms. In r²SCAN those are a mean of 0.36 eV (6%) off, and the differences between elements 0.51 eV (25%), of which 94% have the right sign. The three thresholds meet the marks that were set beforehand, and those differences miss theirs, of 20%. Neither check has a surface of this sort, so it's unchecked.", "slab": "Hf₂₈Br₈H₆O₅₅, over 119 Å². The slab was cut from a glass that the learned potential PET-MAD-S 1.6 quenched from the melt, and that r²SCAN+rVV10 relaxed to zero stress. Its lower part is held, and carries three split water molecules. That potential placed the water, and annealed the slab, and r²SCAN+rVV10 then chose among several forms. Of the surface before its modification: This is one patch of 1.2 nm² of one glass, whose sites differ from each other and from other patches'. The modified layer is the lowest, in r²SCAN+rVV10 in our DFT code, of those that learned potentials proposed after 9,714 trial structures. A plasma leaves a layer that is less ordered, and often thicker. Its lattice is r²SCAN+rVV10's, from our DFT code. Its free atoms were relaxed in r²SCAN in VASP, to a largest force of 0.03 eV/Å.", "threshold_in_r²SCAN": {"eV": 24.5, "between_eV": [23.78, 25.09], "found": "where the spare energy vanishes, by interpolation", "the_Hf_leaves_just_above_it_as": "Hf₂Br₄O₂", "note": "After a kick of 23.78 eV, Hf₂Br₄O₂ comes clear, but too slowly along the normal to get away. It then still has 1.3 eV of sideways motion, and wasn't followed further, so it might bounce off, and a kick under this threshold remove it in the end."}, "the_kicked_atoms": {"about": "In r²SCAN, before the kick. Bonds are judged by distance, up to 1.25 times the covalent radii's sum, but none is counted between a compound's cations, and only one for an H on a non-metal. Bader's charges scatter by about 0.1 e between like atoms.", "kicked_mass_Da": 258.4, "depth_of_the_Hf_under_the_highest_atom_Å": 3.97, "bonds_to_the_rest_Å": {"Hf–O": [1.95, 2.0, 2.0, 2.32], "Hf–Br": [2.86], "Br–Hf": [2.85]}, "bonds_within_the_group_Å": {"Hf–Br": [2.69]}, "in_the_way": "Going straight, a kicked Hf would pass 2.43 Å from Br 95. They're 2.86 Å apart at rest, and their covalent radii sum to 2.95. So it probably has to squeeze past, and the threshold may not be a measure of its bonds alone.", "Bader_charges_e": {"the_kicked_Hf": 2.51, "the_whole_group": 1.88, "mean_of_the_atoms_that_hold_it": {"Br": -0.63, "Hf": 2.55, "O": -1.27}}, "the_slab's_gap_on_these_k_points_eV": 3.97}, "frozen_removal_energy": {"about": "The energy to take the kicked atoms far away with every atom frozen, theirs and the slab's, as single points on the r²SCAN structure. The slab and the free atoms are each neutral, and each the lowest that a few starting spins led to. The other methods start from r²SCAN's electronic states, and only rVV10 has long-range dispersion. Nothing relaxes, so it's more than a desorption energy.", "eV": {"r²SCAN": 19.73, "r²SCAN+rVV10": 20.23, "PBEsol": 19.46, "RPBE": 17.14, "HSE06": 19.69}, "the_methods": "agree that it costs energy", "spread_eV": 3.08, "spread_%_of_r²SCAN's": 15.6, "moments_in_r²SCAN_μB": {"free HfBr": 1, "the slab that is left": 3.0}}, "trials_in_r²SCAN": [{"kick_eV": 22.54, "outcome": "Hf₂Br₄O₂ comes clear, but would fall back", "after_fs": 1421, "steps_calculated": 496, "highest_rise_of_the_group's_centre_Å": 9.26, "binding_that_remains_eV": 0.11, "spare_eV": -0.17, "drift_of_the_total_energy_%_of_the_kick": 11.4}, {"kick_eV": 23.78, "outcome": "Hf₂Br₄O₂ comes clear, but would fall back", "after_fs": 666, "steps_calculated": 255, "highest_rise_of_the_group's_centre_Å": 8.09, "binding_that_remains_eV": 0.18, "spare_eV": -0.19, "drift_of_the_total_energy_%_of_the_kick": 5.8}, {"kick_eV": 25.09, "outcome": "Hf₂Br₄O₂ leaves", "after_fs": 623, "steps_calculated": 258, "highest_rise_of_the_group's_centre_Å": 8.33, "binding_that_remains_eV": 0.16, "spare_eV": 0.13, "drift_of_the_total_energy_%_of_the_kick": 4.8}, {"kick_eV": 26.47, "outcome": "Hf₂Br₄O₂ leaves", "after_fs": 607, "steps_calculated": 270, "highest_rise_of_the_group's_centre_Å": 8.59, "binding_that_remains_eV": 0.12, "spare_eV": 0.33, "drift_of_the_total_energy_%_of_the_kick": 4.5}, {"kick_eV": 27.93, "outcome": "Hf₂Br₄O₂ leaves", "after_fs": 612, "steps_calculated": 282, "highest_rise_of_the_group's_centre_Å": 8.58, "binding_that_remains_eV": 0.14, "spare_eV": 0.29, "drift_of_the_total_energy_%_of_the_kick": 4.2}], "the_slowest_flight_that_left": {"about": "In r²SCAN, after the kick of 25.09 eV. The rise, the kinetic energy and the pull are along the normal, for the centre of mass of the kicked atoms with any ligands that hung on them, less any that have broken away. Their moment is that within the PAW spheres, which hold only part of it.", "columns": ["fs", "rise_Å", "kinetic_energy_eV", "the_cell's_potential_energy_eV", "pull_back_eV_per_Å", "moment_μB"], "rows": [[13.51, 0.57, 22.31, 2.49, 7.58, 0.0], [24.42, 1.0, 18.87, 5.09, 8.11, 0.0], [40.54, 1.57, 14.8, 7.11, 5.91, 0.0], [55.66, 2.05, 12.45, 8.62, 4.1, 0.0], [72.66, 2.54, 10.21, 9.02, 5.18, 0.0], [91.15, 3.02, 8.13, 9.99, 1.08, 0.0], [112.03, 3.54, 7.82, 11.66, 4.43, 0.0], [133.87, 4.03, 5.81, 12.84, 0.67, 0.0], [158.27, 4.54, 5.06, 14.03, 5.73, 0.0], [186.57, 5.04, 4.0, 14.19, 4.06, 0.0], [217.59, 5.5, 2.69, 14.7, -1.06, 0.0], [259.88, 6.01, 1.22, 15.28, 2.08, 0.0], [320.59, 6.51, 0.78, 16.39, 5.18, 0.0], [413.78, 7.01, 0.31, 17.91, -1.41, 0.0], [498.45, 7.51, 1.07, 17.05, -4.05, 0.0], [562.68, 8.02, 0.59, 15.88, -2.16, 0.0]], "as_Hf₂Br₄O₂_comes_clear": {"angle_from_the_normal_deg": 53, "kinetic_energy_of_its_sideways_motion_eV": 1.26, "kinetic_energy_of_its_rotation_and_vibration_eV": 3.96, "kinetic_energy_of_the_slab_eV": 4.9, "largest_move_of_an_atom_of_the_slab_Å": 0.85}}, "tests_of_the_method": {"The frozen removal energy in r²SCAN on a shifted 2×2 mesh": {"eV": 19.73, "difference_eV": 0.0, "difference_%": 0.0}}, "structure": {"about": "In Å, with atoms counted from 0.", "cell": [[11.045, 0.0, 0.0], [-0.301, 10.819, 0.0], [0.0, 0.0, 27.9]], "symbols": ["O", "O", "O", "Hf", "Hf", "O", "O", "O", "Hf", "O", "Hf", "Hf", "O", "O", "O", "O", "O", "Hf", "O", "Hf", "Hf", "O", "O", "O", "O", "O", "O", "Hf", "O", "O", "Hf", "O", "Hf", "Hf", "O", "Hf", "O", "O", "O", "Hf", "O", "H", "H", "O", "H", "H", "O", "H", "H", "O", "Hf", "O", "O", "O", "O", "O", "Hf", "Hf", "O", "O", "Hf", "O", "O", "Hf", "O", "O", "O", "O", "Hf", "O", "Hf", "O", "Hf", "O", "O", "O", "O", "Hf", "Hf", "Hf", "Hf", "O", "O", "O", "Hf", "O", "O", "Hf", "O", "Br", "Br", "Br", "Br", "Br", "Br", "Br", "Br"], "positions": [[4.261, 1.958, 4.916], [9.528, 8.735, 4.066], [10.165, 4.413, 4.75], [1.026, 4.792, 4.981], [-0.088, 9.996, 4.558], [4.146, 7.474, 2.655], [6.901, 8.256, 4.61], [1.971, 3.436, 3.627], [3.057, 7.979, 4.209], [5.046, 4.194, 6.951], [2.333, 1.742, 4.914], [5.618, 2.347, 6.356], [9.872, 0.572, 5.287], [7.57, 2.533, 5.751], [1.544, 9.102, 3.87], [0.983, 5.385, 6.872], [2.018, 6.307, 4.3], [8.725, 8.243, 5.782], [9.403, 6.454, 6.39], [8.717, 4.309, 6.109], [5.617, 9.168, 6.042], [10.53, 9.066, 6.431], [4.279, 2.08, 8.061], [5.564, 0.263, 6.567], [1.72, 0.124, 5.932], [3.958, 7.954, 6.117], [6.887, 7.56, 6.973], [8.797, 1.012, 6.78], [7.66, 9.826, 6.836], [9.74, 2.813, 7.216], [-0.152, 6.857, 7.828], [7.726, 4.499, 7.956], [0.732, 10.249, 7.7], [0.517, 3.438, 7.92], [1.548, 3.061, 6.13], [6.206, 5.764, 7.69], [1.466, 8.172, 7.661], [6.846, 1.814, 8.203], [5.192, 9.052, 8.168], [3.387, 7.977, 8.179], [6.962, 5.309, 5.578], [6.879, 6.044, 4.958], [6.892, 8.544, 3.691], [1.034, 0.885, 3.479], [0.503, 1.544, 3.021], [2.618, 3.776, 3.006], [4.565, 9.685, 4.312], [4.377, 10.627, 4.22], [3.936, 6.808, 2.0], [4.167, 6.146, 8.344], [4.039, 3.935, 8.79], [9.374, 8.112, 8.782], [9.931, 0.186, 8.248], [10.362, 5.111, 8.719], [5.785, 4.319, 9.573], [2.788, 10.221, 8.51], [5.212, 0.324, 8.603], [7.341, 8.675, 8.766], [0.974, 1.464, 8.311], [3.781, 2.857, 10.735], [7.412, 3.217, 9.602], [-0.029, 3.126, 10.043], [0.418, 7.023, 10.015], [1.784, 9.684, 13.827], [6.758, 6.856, 9.437], [0.395, 9.885, 9.703], [4.43, 0.222, 10.482], [6.671, 10.437, 9.588], [10.707, 1.068, 9.939], [8.294, 4.766, 10.749], [10.348, 5.092, 10.723], [8.783, 1.777, 10.257], [2.247, 10.175, 10.61], [2.093, 4.003, 9.185], [6.445, 1.94, 11.152], [7.908, 8.626, 10.881], [2.939, 8.216, 10.205], [10.064, 8.599, 10.685], [7.541, 6.593, 11.313], [7.86, 0.272, 11.192], [4.656, 1.516, 11.927], [1.507, 1.17, 10.992], [9.513, 10.519, 11.271], [1.234, 5.124, 11.525], [1.817, 3.178, 11.129], [9.531, 6.81, 11.589], [1.034, 8.828, 11.973], [1.938, 7.003, 11.448], [2.93, 10.628, 12.583], [3.073, 2.826, 13.662], [-0.625, 3.322, 12.912], [4.322, 5.958, 11.744], [7.031, 6.637, 13.77], [-0.365, 10.716, 14.465], [3.132, 10.047, 15.896], [6.484, -0.082, 13.432], [2.006, 7.071, 14.192]], "held_atoms": [0, 1, 2, 3, 4, 5, 6, 7, 8, 9, 10, 11, 12, 13, 14, 15, 16, 17, 18, 19, 20, 21, 22, 23, 24, 25, 26, 27, 28, 29, 30, 31, 32, 33, 34, 35, 36, 37, 38, 39, 40, 41, 42, 43, 44, 45, 46, 47, 48], "kicked_atoms": [80, 89], "direction_of_the_kick": [0, 0, 1], "moves_of_over_0.2_Å_by_the_end_of_the_trial_at_25.09_eV": {"O 52": [-0.1, -0.14, 0.12], "O 54": [0.04, -0.21, 0.05], "Hf 56": [0.06, 0.01, 0.23], "O 59": [-2.08, -2.87, 9.65], "Hf 63": [-1.45, -1.09, 3.41], "O 71": [0.3, -0.02, 0.29], "O 73": [0.21, -0.35, 0.45], "O 74": [0.15, -0.06, -0.23], "O 75": [-0.1, -0.26, -0.1], "Hf 78": [0.0, -0.19, 0.09], "Hf 79": [-0.11, 0.15, 0.31], "Hf 80": [-2.86, -3.12, 8.61], "O 83": [-0.09, -0.02, 0.24], "Hf 84": [-0.32, -0.1, 0.39], "O 88": [-1.55, -1.62, 6.11], "Br 89": [1.17, -4.8, 7.7], "Br 90": [0.06, -0.16, 0.56], "Br 91": [-0.26, -0.24, 0.11], "Br 93": [-0.01, -0.09, 1.61], "Br 94": [-3.84, -3.3, 2.67], "Br 95": [0.72, 0.01, 0.45], "Br 96": [0.52, 1.42, 1.54]}}, "run_times": ["r²SCAN relaxation in VASP (97 atoms): 1,118 s on 16 vCPUs (AMD EPYC).", "single point in VASP (r²SCAN), 9 runs (89 to 97 atoms): 188 to 1,638 s each on 16 vCPUs (AMD EPYC, Intel Xeon).", "single points of a free atom or molecule in VASP, in several spin states (r²SCAN), 6 runs (2 to 8 atoms): 146 to 539 s each on 16 vCPUs (AMD EPYC, Intel Xeon).", "a leg of a r²SCAN trajectory in VASP, 43 runs (97 atoms): 2,202 to 6,094 s each on 16 vCPUs (AMD EPYC, Intel Xeon).", "single points in VASP (r²SCAN, r²SCAN+rVV10, PBEsol, RPBE), 2 runs (95 to 97 atoms): 410 to 1,356 s each on 16 vCPUs (AMD EPYC).", "single points of a free atom or molecule in VASP, in several spin states (r²SCAN, r²SCAN+rVV10, PBEsol, RPBE) (2 atoms): 224 s on 16 vCPUs (Intel Xeon).", "r²SCAN single point in VASP, with Bader's charges by critic2 (97 atoms): 179 s on 16 vCPUs (Intel Xeon).", "single points in VASP (r²SCAN, HSE06), 2 runs (95 to 97 atoms): 1,026 to 3,663 s each on 16 vCPUs (AMD EPYC).", "single points of a free atom or molecule in VASP, in several spin states (r²SCAN, HSE06) (2 atoms): 213 s on 16 vCPUs (Intel Xeon)."]}